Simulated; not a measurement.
{"material": "amorphous Al₅₄B₂₆Si₂₀ oxide", "nominal_atomic_percent": {"Al": 20.77, "B": 10.0, "O": 61.54, "Si": 7.69}, "how_its_cells_were_made": "The learned potential PET-MAD-S 1.6 cooled 6 melts of about 100 atoms (starting temperature 3300 to 4400 K) at 92 to 120 K/ps, with its pressure corrected to DFT's, to 45% of their starting temperature, and then to 300 K in a few ps. VASP, in r²SCAN+rVV10 without spin, then relaxed each glass's atoms and volume at 0 K. Springs kept the hot anions from pairing. So fast a quench leaves more disorder than a real glass has, and the composition may really crystallise or unmix.", "cells": 6, "density": {"method": "The volume that VASP's r²SCAN+rVV10 gave after the learned potential's quench.", "known_error": "It was 4% from the measured density (root mean square) in 45 oxide glasses and dense films.", "g_per_cm3": 2.59}, "thermal_conductivity": {"method": "Calculated by the harmonic theory of Allen and Feldman, in r²SCAN+rVV10 without spin, by our plane-wave PAW DFT code. That relaxed each cell's atoms again at its volume, to 0.003 eV/Å, and found its force constants by perturbation theory, at 500 eV and Γ. They were interpolated to 4×4×4 wavevectors, with the long-ranged forces of the Born charges. A mode's diffusivity sums its couplings to the others by the heat flux, and we gave that sum's delta function a Gaussian's standard deviation of 1.6 to 1.7 meV, which is four spacings of the lower half of the modes. The modes have Bose–Einstein statistics, and the structure is frozen at every temperature. Anharmonicity, the long free paths of sound waves, any electrons' heat and a film's interfaces are left out.", "known_error": "It usually reads low, and it failed its check on films. For about 55 bulk oxide glasses at room temperature, it gave a median 0.8 of the measured value, and 0.65 to 1.1 for eight in ten. About a quarter of those were measured as diffusivities, which we multiplied by our own heat capacities. For 19 oxide and nitride films the median was 0.8 too, but that range was 0.5 to 1.6, and it predicted the changes between one laboratory's films no better than assuming none. In–Zn and In–Ga–Zn oxides read 0.45 to 0.75, and no oxide of Hf or Zr could be checked. Other temperatures are nearly unchecked, and the cold values can be much lower still, as Si₃N₄'s was at 100 K.", "numerical_tests": "In tests on three to fourteen oxide cells each, other k-points, a higher cutoff or HSE06 moved the value at 300 K by under 2%. Twice the atoms moved Al₂O₃'s by 2%, and SiO₂'s by −1 ± 8%. VASP's force constants, with our own sum, agreed within 3% in two cells.", "cautions": ["Some of these results are doubtful; see the notes after them."], "at_300_k_w_per_m_k": 0.977, "its_standard_error_over_the_cells": 0.02, "by_cell_at_300_k_w_per_m_k": {"1": 1.02, "2": 0.931, "3": 0.956, "4": 0.997, "5": 1.05, "6": 0.913}, "thermal_diffusivity_at_300_k_mm2_per_s": 0.474, "by_temperature_w_per_m_k": {"100 K": 0.436, "150 K": 0.639, "200 K": 0.788, "250 K": 0.897, "300 K": 0.977, "400 K": 1.08, "500 K": 1.15, "600 K": 1.19}, "notes_on_the_results": {"cautions": ["In cell 4, some interpolated modes away from Γ are imaginary, and are left out.", "In cell 4, halving or doubling the Gaussian changes the value at 100 K by 20%."]}}, "minimum_thermal_conductivity": {"method": "Cahill and Pohl's formula, for comparison, with the speeds of sound from Voigt's averages of VASP's r²SCAN+rVV10 elastic constants. For those a learned potential proposed how the ions follow a strain.", "known_error": "For about 75 oxides and nitrides, the value at 300 K was a median 1.0 times the measured one, and 0.7 to 1.6 for eight in ten. Such cells' Young's moduli average about a fifth under the measured ones, so the speeds are probably a tenth low.", "longitudinal_and_transverse_speeds_km_per_s": [6.29, 3.64], "at_300_k_w_per_m_k": 1.2, "at_high_temperature_w_per_m_k": 1.4}, "thermodynamics": {"method": "Our harmonic sums over the same r²SCAN+rVV10 modes of our DFT code, at constant volume.", "known_error": "They weren't checked against measurements. They leave out anharmonicity, expansion, the glass transition and the configurational entropy.", "heat_capacity_j_per_g_k": {"100 K": 0.262, "150 K": 0.428, "200 K": 0.573, "250 K": 0.695, "300 K": 0.797, "400 K": 0.948, "500 K": 1.05, "600 K": 1.12}, "vibrational_entropy_at_300_k_j_per_k_and_mole_of_atoms": 13.4, "zero_point_energy_mev_per_atom": 104.0}, "vibrations": {"method": "Our sums over the same harmonic r²SCAN+rVV10 modes and Allen–Feldman diffusivities of our DFT code, with the cells pooled. A participation ratio is 1 where all atoms share a mode's energy equally.", "known_error": "They weren't checked against measurements. In four cells of various glasses, VASP's wavenumbers agreed within about 5 cm⁻¹ (root mean square). So small a cell describes the lowest band poorly, and overstates a localised mode's participation ratio.", "columns": ["per cent of the modes", "their mean diffusivity in mm²/s", "per cent of the conductivity at 300 K", "their mean participation ratio at Γ", "per cent of the infrared intensity at Γ, by the Born charges of every cell"], "by_wavenumber_per_cm": {"0 to 100": [4.3, 0.908, 13.6, 0.35, 0.2], "100 to 200": [11.5, 0.637, 24.8, 0.45, 1.1], "200 to 300": [12.7, 0.557, 22.2, 0.45, 2.7], "300 to 400": [12.2, 0.46, 15.9, 0.46, 5.7], "400 to 500": [9.9, 0.38, 9.2, 0.43, 6.8], "500 to 600": [8.8, 0.32, 5.7, 0.38, 7.7], "600 to 700": [9.7, 0.265, 4.3, 0.32, 10.3], "700 to 800": [8.2, 0.225, 2.5, 0.26, 11.0], "800 to 900": [5.1, 0.17, 0.9, 0.17, 8.8], "900 to 1000": [4.2, 0.11, 0.4, 0.11, 6.7], "1000 to 1100": [4.9, 0.12, 0.3, 0.1, 10.2], "1100 to 1200": [2.9, 0.127, 0.2, 0.08, 7.0], "1200 to 1300": [2.0, 0.11, 0.1, 0.06, 5.3], "1300 to 1400": [0.8, 0.077, 0.0, 0.04, 3.6], "1400 to 1500": [1.4, 0.099, 0.0, 0.04, 6.3], "1500 to 1600": [1.4, 0.134, 0.0, 0.04, 6.3], "1600 to 1700": [0.1, 0.042, 0.0, 0.02, 0.3]}}, "dielectric_response": {"method": "Perturbation theory in r²SCAN+rVV10 by our DFT code, on a shifted 2×2×2 mesh, with the ions' part from the harmonic modes at Γ. One soft mode can dominate that part in a cell, so these are medians over every cell.", "known_error": "These weren't themselves checked against measurements. In 356 oxide cells both constants were a median 2% above those of a method in VASP, whose static constant erred by about 25% against measured oxides. That one was 1.6 to 1.8 times too high for five of nine films with much La or Zr, and only 0.4 to 0.6 of the four highest measured constants, those of Nb₂O₅, SrTa₂O₆, LaLuO₃ and a bismuth borate.", "electronic_dielectric_constant": 2.47, "static_dielectric_constant": 6.11, "mean_born_charges_e": {"Al": 2.76, "B": 2.17, "O": -1.68, "Si": 3.2}}, "run_times": ["r²SCAN+rVV10 relaxation, perturbation theory with a field and Allen–Feldman sums in our DFT code, 6 runs (96 to 104 atoms): 319 to 475 s each on 16 vCPUs (AMD EPYC)."]}